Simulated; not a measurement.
{"series": "Al at charge 0 in amorphous films", "what_changes": "the film", "about": "These values are gathered from the members' own records, and the series may have further members that aren't given here. A pair of members is compared in the methods that have both. The methods disagree on it if two put it in opposite orders, each by more than any stated margin, and it's otherwise too close to tell if one is within that margin. Signs are counted likewise. A percentage is null where the mean size is within the margin. Agreement between methods doesn't show that they're right.", "quantities": [{"quantity": "the barrier to moving 10 Å from the lowest site, in eV", "methods_and_checks": ["Plane-wave PAW DFT, at Γ, as means over one to four periodic amorphous cells. The cells were quenched by a learned potential, or built by bond switching with an assumed chemistry and annealed by one, and then relaxed by DFT. r²SCAN found the structures. The other methods are single points at its lowest sites and its one or two highest tops, and may themselves prefer others. DD-PBE0 is PBE0 with 1/ε∞ of exact exchange. The guest is one added atom, and a charge is the whole cell's. The barriers missed their check, as singly charged ions' barriers in SiO₂ and As₂Se₃ were about a quarter too low, and most other films and charges are unchecked. Cells scatter by about 20%, and barriers over 2.8 eV are usually too high, as lower chains are missed."], "members": [{"member": "amorphous AlN", "note": "Some have doubts on their state or path.", "r²SCAN": 3.52, "r²SCAN+rVV10": 3.5, "PBEsol": 3.29, "DD-PBE0": 3.55}, {"member": "amorphous Al₂O₃", "note": "Some have doubts on their state or path.", "r²SCAN": 3.85, "r²SCAN+rVV10": 3.85, "PBEsol": 3.64, "DD-PBE0": 3.9}, {"member": "amorphous Al₂SiO₅", "note": "Some have doubts on their state or path.", "r²SCAN": 3.19, "r²SCAN+rVV10": 3.16, "DD-PBE0": 3.4}, {"member": "amorphous CaMgSi₂O₆", "note": "Some have doubts on their state or path.", "r²SCAN": 3.88, "PBEsol": 3.39, "HSE06": 3.77, "DD-PBE0": 3.85}, {"member": "amorphous GeS₂", "note": "Some have doubts on their state or path.", "r²SCAN": 2.99, "r²SCAN+rVV10": 2.98, "PBEsol": 2.67, "DD-PBE0": 3.09}, {"member": "amorphous MgAl₂O₄", "note": "Some have doubts on their state or path.", "r²SCAN": 2.04, "PBEsol": 1.89, "HSE06": 1.96}, {"member": "amorphous MgSiO₃", "note": "Some have doubts on their state or path.", "r²SCAN": 3.3, "r²SCAN+rVV10": 3.31, "HSE06": 3.15, "DD-PBE0": 3.12}, {"member": "amorphous Na₂Si₂O₅", "note": "Some have doubts on their state or path.", "r²SCAN+rVV10": 3.99, "PBEsol": 3.67, "HSE06": 4.01, "DD-PBE0": 4.25}, {"member": "amorphous Sc₂O₃", "note": "Some have doubts on their state or path. Cell 1 partly crystallised and is left out, though other metals' means in this film may include it.", "r²SCAN+rVV10": 2.43, "HSE06": 2.58, "DD-PBE0": 2.58}, {"member": "amorphous SiBCN with 8% H", "note": "Some have doubts on their state or path.", "r²SCAN": 3.17, "PBEsol": 3.12, "HSE06": 3.21}, {"member": "amorphous SiOCN with 11% H", "note": "Some have doubts on their state or path.", "r²SCAN": 2.91, "r²SCAN+rVV10": 2.88, "PBEsol": 2.67, "HSE06": 2.89}, {"member": "amorphous SiO₂", "note": "Some have doubts on their state or path.", "r²SCAN+rVV10": 2.51, "PBEsol": 2.19, "HSE06": 2.56}, {"member": "amorphous SiO₂ of low density", "note": "Some have doubts on their state or path.", "r²SCAN": 1.98, "PBEsol": 1.62, "HSE06": 1.99}, {"member": "amorphous SiO₂ of ordinary density, built by bond switching", "r²SCAN": 2.64, "r²SCAN+rVV10": 2.63, "PBEsol": 2.32, "HSE06": 2.64}, {"member": "amorphous SiOₓ with x = 1.5", "note": "r²SCAN's cells give 2.30 and 2.30.", "r²SCAN+rVV10": 2.25, "PBEsol": 1.88, "HSE06": 2.2}, {"member": "amorphous SiOₓ with x = 1.75", "r²SCAN+rVV10": 2.26, "PBEsol": 1.92, "HSE06": 2.29}, {"member": "amorphous Si₂N₂O", "note": "Some have doubts on their state or path.", "r²SCAN": 4.42, "r²SCAN+rVV10": 4.39, "HSE06": 4.38, "DD-PBE0": 4.43}, {"member": "amorphous Si₄O₅N₂", "note": "Some have doubts on their state or path.", "r²SCAN": 3.19, "r²SCAN+rVV10": 3.16, "PBEsol": 2.75, "HSE06": 3.21, "DD-PBE0": 3.44}, {"member": "amorphous silicon oxycarbide with 9% C and no H", "note": "Some have doubts on their state or path.", "r²SCAN": 3.2, "r²SCAN+rVV10": 3.12, "PBEsol": 2.83, "HSE06": 3.15, "DD-PBE0": 3.33}, {"member": "borophosphosilicate glass with three B and two P to 14 Si", "note": "Some have doubts on their state or path.", "r²SCAN": 4.96, "r²SCAN+rVV10": 4.88, "PBEsol": 4.24, "HSE06": 4.92, "DD-PBE0": 5.15}, {"member": "borosilicate glass with four B to 15 Si", "note": "Some have doubts on their state or path.", "r²SCAN": 2.26, "PBEsol": 1.88, "HSE06": 2.23, "DD-PBE0": 2.47}, {"member": "densified amorphous SiO₂", "r²SCAN": 2.76, "r²SCAN+rVV10": 2.72, "PBEsol": 2.36}, {"member": "fluorosilicate glass (SiOF) with 7% F", "note": "Some have doubts on their state or path.", "r²SCAN": 2.71, "HSE06": 2.63, "DD-PBE0": 2.72}, {"member": "hydrogenated amorphous carbon (a-C:H) with 36% H", "note": "Some have doubts on their state or path.", "r²SCAN": 2.99, "r²SCAN+rVV10": 2.97, "PBEsol": 2.96, "HSE06": 3.05, "DD-PBE0": 3.05}, {"member": "hydrogenated amorphous silicon carbide (SiC:H) with 42% H", "r²SCAN": 2.95, "r²SCAN+rVV10": 2.9, "HSE06": 2.92, "DD-PBE0": 2.93}, {"member": "hydrogenated amorphous silicon carbonitride (SiCN:H) with 21% H", "note": "Some have doubts on their state or path.", "r²SCAN+rVV10": 4.55, "PBEsol": 4.28, "HSE06": 4.77, "DD-PBE0": 4.75}, {"member": "hydrogenated amorphous silicon carbonitride (SiCN:H) with 39% H", "note": "Some have doubts on their state or path.", "r²SCAN+rVV10": 3.03, "HSE06": 3.03}, {"member": "hydrogenated amorphous silicon nitride (SiN:H) with 20% H", "note": "Some have doubts on their state or path.", "r²SCAN": 4.14, "r²SCAN+rVV10": 4.14, "HSE06": 4.12, "DD-PBE0": 4.16}, {"member": "organosilicate glass (SiCOH) with CH₂ as a quarter of its bridges", "r²SCAN": 2.16, "r²SCAN+rVV10": 2.15, "PBEsol": 1.87, "HSE06": 2.12, "DD-PBE0": 2.32}, {"member": "organosilicate glass (SiCOH) with one methyl group to three Si", "note": "Some have doubts on their state or path.", "r²SCAN": 2.26, "r²SCAN+rVV10": 2.2, "PBEsol": 1.91, "HSE06": 2.29, "DD-PBE0": 2.44}, {"member": "organosilicate glass (SiCOH) with two methyl groups to three Si", "note": "Some have doubts on their state or path.", "r²SCAN+rVV10": 2.61, "HSE06": 2.6, "DD-PBE0": 2.9}, {"member": "phosphosilicate glass with one P to eight Si", "note": "Some have doubts on their state or path.", "r²SCAN": 5.59, "r²SCAN+rVV10": 5.52, "PBEsol": 4.83, "HSE06": 5.52, "DD-PBE0": 5.87}, {"member": "porous organosilicate glass (SiCOH) with two methyl groups to three Si", "note": "Some have doubts on their state or path.", "PBEsol": 2.15, "HSE06": 2.47, "DD-PBE0": 2.64}]}]}